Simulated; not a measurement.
{"formula": "RbGa3Br8", "space_group": "C2/m", "property": "refractive index and optical absorption", "method": {"name": "r²SCAN+rVV10 by independent particles, moved to HSE06's gap, without excitons, local fields, phonons or spin–orbit coupling", "program": "dft", "known_error": "In our tests on 54 crystals with direct gaps over 1.2 eV, it missed the refractive index measured below the gap by 3% on average, while Abbe numbers were about a quarter too high, and absorption near the edge was often only half the measured."}, "notes": ["The onsets rest on HSE06's gap, which is too narrow in such halides, and leave out excitons, which lower a real edge and so take back part of that error. In our tests on five, that gap lay from 1.5 eV under the measured edge of absorption to 0.3 above it.", "Coordinates of k are in the reciprocal axes of the conventional cell.", "The remaining notes are on the crystal's structure and ground state.", "The gap of a halide in r²SCAN+rVV10 is typically 25 to 35% too narrow, by our tests."], "values": {"refractive_index_at_long_wavelengths": 1.84, "electronic_permittivity": 3.38, "refractive_index_at_589_nm": 1.89, "refractive_index_at_589_nm_by_polarisation": {"along b": 1.87, "at 36° from a": 1.87, "at 41° from c": 1.93}, "birefringence_at_long_wavelengths": 0.052, "birefringence_at_589_nm": 0.061, "abbe_number": 22, "onset_of_direct_absorption_at_1_per_μm_eV": 4.1, "onset_above_band_gap_eV": 0.03, "onset_of_direct_absorption_at_10_per_μm_eV": 4.24, "direct_absorption_at_589_nm_per_μm": 0, "efficiency_of_an_ideal_solar_cell_0.5_μm_thick_by_direct_absorption_percent": 0.0}, "structure": {"cell": {"a": 10.586, "b": 7.571, "c": 10.539, "beta": 94.78}, "sites": [["Rb", "2a", 0, 0, 0], ["Ga", "2c", 0, 0, 0.5], ["Ga", "4i", 0.4247, 0, 0.7362], ["Br", "4i", 0.2972, 0, 0.5457], ["Br", "4i", 0.3248, 0, 0.9257], ["Br", "8j", 0.0569, 0.2506, 0.738]], "relaxed_in": "r²SCAN+rVV10", "starting_structure": "a calculated one from the Alexandria database"}, "ground_state": {"method": "r²SCAN+rVV10", "program": "dft", "energy_above_hull_meV_per_atom": 48, "magnetic_order": "none"}, "notes_on_the_results": {"notes": ["Every transition is moved up by 0.62 eV, which makes the least direct gap 4.10 eV, as in HSE06. The band gap in HSE06 is 4.06 eV, and without phonons nothing is absorbed between the two.", "The transition across r²SCAN+rVV10's least direct gap, at the zone-boundary point k = (0, 0, 0.5), is allowed: its Kane energy 2|p|²/m is 1.65 eV, as a mean over polarisations.", "Some polarisation reaches 1 per μm at 4.10 eV, and at 4.50 eV all of them do, a spread of 0.40 eV. The first polarisation lies at 40° from a and the last along b, 90° apart.", "Up to 11 eV, the mean ε₂, smoothed by 0.1 eV, has 5 peaks, of which the lowest in energy and the most prominent are 1.0 at 4.5 eV, 4.7 at 6.1 eV, 3.9 at 7.6 eV and 4.1 at 8.5 eV."]}, "run_times": {"this_property": ["HSE06 single point with band energies (12 atoms, 16 k-points, bands at 6 k-points): 17 s on 16 vCPUs (AMD EPYC).", "r²SCAN+rVV10 single point with independent-particle optics (12 atoms, 48 k-points, 24-point k-mesh for the optics, 124 bands, k·p interpolation between the k-points): 66 s on 4 vCPUs (AMD EPYC).", "r²SCAN+rVV10 single point with independent-particle optics (12 atoms, 48 k-points, 1 k-point for the optics, 30 empty bands): 34 s on 4 vCPUs (AMD EPYC).", "Together these used 11 vCPU-minutes."]}}